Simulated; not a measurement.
{"step": "NH3* → NH2* + H*", "covered_by": "(MeCp)*, 2 in the cell, or 1.2 a nm²", "abbreviations": {"MeCp": "methylcyclopentadienyl, C6H7"}, "face": "Ir(111)", "about": "Part of a network of reactions for the thermal atomic layer deposition of Ir on itself. The slab was cut from the crystal at rev-vdW-DF2's lattice (a = 3.859 Å), and is 11.1 Å thick, with its lowest 67% of atoms held. In rev-vdW-DF2's tests of this slab with Cl, CO and an adatom, a finer k-mesh than the energies' moved an energy of adsorption by up to 0.02 eV (1.0%), a wider cell (where the site was the same) by 0.05 eV (2.3%), and more held layers by 0.06 eV (2.9%), where the percentages are of those energies' mean size.", "method": "Plane-wave PAW DFT in our DFT code. rev-vdW-DF2 made the structures and vibrations, from starts that learned potentials proposed, and r²SCAN+rVV10, optB88-vdW and RPBE are single points on those structures. optB88-vdW is close kin to rev-vdW-DF2, so their agreement shows little. RPBE has no dispersion, so it binds large fragments too weakly, to the slab and to each other. A star marks what is adsorbed. Energies are electronic, with no zero-point energy unless they say so. PET-MAD ran with D3 dispersion. The slab is Ir150, with its lowest 100 atoms held, in a cell of 1.61 nm² by 27.5 Å, with a dipole correction. Its k-mesh is 2×2 shifted for structures and 3×3 shifted for energies, which are extrapolated from a Gaussian smearing of 0.2 eV. Each energy had a search for lower electronic states. rev-vdW-DF2's also tested for a magnet, and the other methods have spin only where it found one. In a bond or a structure the slab's atoms are marked (s) and the layer's (l), and z is from the slab's highest atom under the layer alone. Atoms count as bonded within 1.22 times the sum of their covalent radii plus 0.1 Å, and hollows of different stacking aren't told apart. Wavenumbers are with the slab held still, so by the reduced mass the stretch of a bond to one of its atoms is too low, by up to about half where that atom is much the lighter. The layer is held still too, so the stretch of a heavy atom's bond to one of its light atoms can be several times too low. The layer's copies are spectators, and whatever the equation names is added to them. Every structure has that same count, which stay whole on the slab but are arranged anew, and its energy is taken against the layer alone, as its own search arranged it, which needn't be the lowest way. What is added can squeeze the spectators into the rest of a small cell, which can cost more than on a wide face at this coverage. Only a metal atom that is added, bare or in a complex, may bond to spectators, and not if one of its ligands is their like. Any other bond to one counts as another species, and so as another step. Whether such a layer would form, or last at a process's temperature, isn't tested here. Each reactant and product is at its lowest found, in a cell of its own with the whole layer.", "the_layer_alone_in_rev-vdW-DF2": {"copies_by_their_bonds": {"C to 1 Ir (×5)": 2}}, "search": "The learned potential PET-MAD began 18 scans and 40 guesses with the bonds half made, tried tops in 64 further arrangements of the spectators, and refined the lowest. DFT tried 3 of its lowest paths, and a lower one may exist. Moves between sites, of the spectators too, are taken to be faster than the step.", "known_errors": ["Against 15 barriers of small molecules on Ru, Rh, Ir and NiAl, derived from measurements (three are those of functionals that match molecular beams, one of them RPBE), the mean absolute error was 0.41 eV (46% of the mean size) in rev-vdW-DF2, 0.50 (55%) in r²SCAN+rVV10, 0.35 (39%) in optB88-vdW and 0.16 (18%) in RPBE. On average rev-vdW-DF2 put the 7 from the gas 0.56 eV (77%) too low, the 5 splittings on the surface 0.29 eV (31%) too low and the 3 recombinations 0.28 eV (22%) too high. In rev-vdW-DF2, 29 differences between them of over 0.2 eV (0.87 on average) were 58% off, and 86% had the right sign. So rev-vdW-DF2 missed our pass mark (0.2 eV and 25%, with differences under 50% off and 85% right in sign). RPBE met it. Trends between faces are barely tested. No measured case had a halogen, a precursor or a large ligand, or was on Mo or a silicide.", "That check is of clean faces. Among spectators only two values were checked, water's binding among O on Ru and CO's barrier to burning among O on Rh (with 0.44 of a layer, against the measured 0.5), and the mean absolute error was 0.18 eV (20% of the mean size) in rev-vdW-DF2, 0.33 (37%) in r²SCAN+rVV10, 0.18 (21%) in optB88-vdW and 0.27 (30%) in RPBE. These are too few for a pass.", "A lower arrangement may exist. A fragment that is no step's reactant has seldom had such a start.", "Of 161 random states and tops on covered faces, a search twice as long from another seed found one lower by over 0.1 eV for 29 (18%), by 1.12 eV at most, and only a higher one for 25. It found one for 1 of the 2 that had none.", "In 14 random cases with no spin in the narrower cells, VASP's r²SCAN+rVV10 gave the saddles' heights over their two ends within 0.008 eV of this program's on average (1.0% of their mean size), and 0.04 eV at worst."], "outcome": "The top is a saddle that was converged on DFT's forces, with a negative curvature along its mode. DFT relaxations from its two sides gave the structures before and after it. Those could stop at 0.05 eV/Å, so either may be a shelf and no true minimum.", "top_above_the_reactants_eV": {"covered": {"rev-vdW-DF2": 1.24, "r²SCAN+rVV10": 1.33, "optB88-vdW": 1.24, "RPBE": 1.29, "range": "0.09 eV, 7% of their mean size (0.09 eV without RPBE)"}, "clean": {"rev-vdW-DF2": 1.32, "r²SCAN+rVV10": 1.41, "optB88-vdW": 1.33, "RPBE": 1.38}}, "top_above_the_free_molecule_eV": {"covered": {"rev-vdW-DF2": 0.16, "r²SCAN+rVV10": 0.09, "optB88-vdW": 0.19, "RPBE": 0.79, "range": "0.70 eV, 228% of their mean size (0.10 eV without RPBE)", "signs": "agree"}, "clean": {"rev-vdW-DF2": 0.01, "r²SCAN+rVV10": -0.07, "optB88-vdW": 0.05, "RPBE": 0.64}}, "top_above_the_products_eV": {"covered": {"rev-vdW-DF2": 0.9, "r²SCAN+rVV10": 1.02, "optB88-vdW": 0.9, "RPBE": 0.81, "range": "0.21 eV, 23% of their mean size (0.12 eV without RPBE)"}, "clean": {"rev-vdW-DF2": 1.02, "r²SCAN+rVV10": 1.16, "optB88-vdW": 1.0, "RPBE": 0.94}}, "reaction_energy_eV": {"covered": {"rev-vdW-DF2": 0.34, "r²SCAN+rVV10": 0.31, "optB88-vdW": 0.35, "RPBE": 0.48, "range": "0.17 eV, 46% of their mean size (0.04 eV without RPBE)", "signs": "agree"}, "clean": {"rev-vdW-DF2": 0.3, "r²SCAN+rVV10": 0.25, "optB88-vdW": 0.33, "RPBE": 0.44}}, "rise_of_the_top_from_the_clean_face_eV": {"rev-vdW-DF2": 0.15, "r²SCAN+rVV10": 0.16, "optB88-vdW": 0.14, "RPBE": 0.15, "range": "0.02 eV, 13% of their mean size (0.02 eV without RPBE)", "signs": "agree"}, "rates": {"about": "By transition-state theory, at kT/h over the highest in free energy of the top and the two sides, with no tunnelling, diffusion or count of equivalent paths. Where two fragments meet, a constant is per site, and is to be multiplied by both coverages. The adsorbate's atoms vibrate harmonically on a rigid slab, with imaginary modes and those under 50 cm⁻¹ raised to that, which understates the entropy of what is loosely bound. They leave out the layer's own vibrations and the entropy of its arrangements.", "°C": [200, 300, 400], "forward": {"rev-vdW-DF2_zero_point_change_to_the_top_eV": -0.23, "rev-vdW-DF2_prefactor_over_the_top_at_300_°C_per_s": "1.7e+12", "log10_rate_constant_per_s": {"rev-vdW-DF2": [1.4, 3.4, 4.8], "r²SCAN+rVV10": [0.5, 2.6, 4.1], "optB88-vdW": [1.4, 3.3, 4.7], "RPBE": [0.9, 2.9, 4.4], "range": [0.9, 0.8, 0.7], "range_without_RPBE": [0.9, 0.8, 0.7]}}, "backward": {"rev-vdW-DF2_zero_point_change_to_the_top_eV": -0.11, "rev-vdW-DF2_prefactor_over_the_top_at_300_°C_per_s": "2.3e+13", "log10_rate_constant_per_s": {"rev-vdW-DF2": [4.9, 6.4, 7.5], "r²SCAN+rVV10": [3.6, 5.4, 6.7], "optB88-vdW": [4.9, 6.5, 7.6], "RPBE": [5.9, 7.3, 8.2], "range": [2.3, 1.9, 1.5], "range_without_RPBE": [1.3, 1.1, 0.9]}}, "from_the_gas": {"about": "Of an ideal gas that is trapped at every collision, and then either leaves or takes this step, on 15 sites a nm². It assumes a free way to where the path begins, which may be a ready hole in the layer, so the real chance may be orders of magnitude lower.", "collisions_per_site_and_s_at_10_Pa": [20000.0, 18000.0, 16000.0], "log10_chance_per_collision_if_the_way_in_is_free": {"rev-vdW-DF2": [-3.7, -3.5, -3.3], "r²SCAN+rVV10": [-2.9, -2.8, -2.8], "optB88-vdW": [-4.0, -3.8, -3.6], "RPBE": [-10.4, -9.0, -8.0], "range": [7.5, 6.2, 5.2], "range_without_RPBE": [1.1, 1.0, 0.8]}}}, "in_rev-vdW-DF2": {"apart": {"NH3*": "N to 1 Ir", "H*": "H to 1 Ir", "NH2*": "N to 2 Ir"}, "along_the_path": {"before": {"eV_against_the_top_on_the_structures_mesh": -1.24, "parting_N1–H3_Å": 1.02, "bonded": "N to 1 Ir"}, "top": {"eV_against_the_top_on_the_structures_mesh": 0.0, "parting_N1–H3_Å": 1.65, "bonded": "N to 1 Ir; H to 1 Ir"}, "after": {"eV_against_the_top_on_the_structures_mesh": -0.42, "parting_N1–H3_Å": 2.89, "bonded": "N to 1 Ir; H to 1 Ir"}}, "at_the_top": {"bonds_to_the_slab_Å": {"N1–Ir(s)": [2.05], "H3–Ir(s)": [1.7]}, "own_bonds_Å": {"N1–H2": 1.02, "N1–H4": 1.02}, "bader_charge_e": -0.12, "bader_charges_e": {"N1": -0.96, "H2": 0.36, "H3": 0.12, "H4": 0.36}, "work_function_eV": {"the_layer_alone": 4.43, "with_it": 4.24}, "wavenumbers_cm-1": "804i 146 254 275 460 589 681 796 1281 1445 3342 3469", "to_the_nearest_spectators_Å": ["H4–H(l) 4.31", "H3–H(l) 4.35"], "structure_Å": "N1 0.00 0.00 1.91; H2 -0.57 0.68 2.42; H3 -0.79 -1.36 1.40; H4 0.87 -0.21 2.41; Ir(s) 0.20 0.35 -0.10; Ir(s) -1.18 -2.02 -0.11; H(l) 3.21 3.41 2.49; H(l) -3.75 -4.23 2.80"}}, "notes": ["Some of the clean face's values are from a cell of another width."], "doubts": ["The barrier to getting through the layer from the gas has no estimate here, and may be what limits this step."], "run_times": ["a search for a fragment's layers with the learned potential PET-MAD (241 atoms): 2,875 s on 16 vCPUs (AMD EPYC).", "anneals by molecular dynamics, and relaxations with a learned potential, and not DFT (176 atoms): 143 s on one shared H100.", "relaxations with a learned potential, and not DFT (176 atoms): 1 s on one shared H100.", "rev-vdW-DF2 relaxation of a slab in our DFT code, 4 runs (176 atoms): 231 to 482 s each on 16 vCPUs (AMD EPYC).", "a run of our DFT code that needed more memory, 3 runs (176 to 180 atoms): 239 to 361 s each on 16 vCPUs (AMD EPYC, Intel Xeon).", "rev-vdW-DF2 single point on a slab in our DFT code, with a search for lower electronic states, 3 runs (176 to 180 atoms): 678 to 2,517 s each on 32 vCPUs (AMD EPYC, Intel Xeon).", "a search for a fragment's poses with the learned potential PET-MAD (154 atoms): 183 s on 16 vCPUs (AMD EPYC).", "a search for a step's saddles with the learned potential PET-MAD, 2 runs (154 to 180 atoms): 2,212 to 2,668 s each on 16 vCPUs (Intel Xeon).", "a search for a fragment's poses among spectators with the learned potential PET-MAD (180 atoms): 381 s on 16 vCPUs (AMD EPYC).", "rev-vdW-DF2 search for a saddle and its ends in our DFT code, with the learned potential PET-MAD choosing the steps (180 atoms): 2,726 s on 16 vCPUs (AMD EPYC).", "r²SCAN+rVV10 single point on a slab in our DFT code, with a search for lower electronic states, 2 runs (176 to 180 atoms): 579 to 630 s each on 16 vCPUs (AMD EPYC).", "optB88-vdW single point on a slab in our DFT code, with a search for lower electronic states, 2 runs (176 to 180 atoms): 265 to 334 s each on 16 vCPUs (AMD EPYC, Intel Xeon).", "RPBE single point on a slab in our DFT code, with a search for lower electronic states, 2 runs (176 to 180 atoms): 196 to 216 s each on 16 vCPUs (AMD EPYC).", "rev-vdW-DF2 single point on a slab in our DFT code, with a search for lower electronic states (176 atoms): 246 s on 16 vCPUs (AMD EPYC).", "rev-vdW-DF2 force constants of an adsorbate by finite differences in our DFT code (180 atoms): 1,309 s on 16 vCPUs (AMD EPYC)."]}